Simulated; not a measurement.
{"formula": "NpCoGe", "space_group": "P-1", "property": "Bader charges", "method": {"name": "r²SCAN, with Bader's analysis of the density", "program": "our DFT code", "known_error": "In our tests on over 100 crystals, our DFT code's and VASP's mean charges of an element differed by 0.01 e in the median, and by about 0.3 e at most, in perchlorates, where our DFT code's match a calculation with all the electrons."}, "notes": ["A Bader charge is not an oxidation state: in a salt it's usually smaller, and in an alloy it also counts how the atoms share the space.", "Our own script averages the atoms' charges, and gives any maximum of the density on a bond between two like atoms of a non-metal or metalloid to those atoms.", "Electrons between the atoms, as in an electride, count as an atom's unless the density has a maximum there.", "The values leave out spin–orbit coupling.", "The remaining notes are on the crystal's structure and ground state.", "The crystal's structure is within 0.1 Å of space group C2/m.", "r²SCAN puts the magnetic metals Cr, Fe and Co too low in energy beside many of their compounds, so one that has been made can seem unstable, most of all where that element is among its competing phases.", "A partly filled 5f shell has several states in r²SCAN, and a calculation can end in one that is up to 0.1 eV per atom above the lowest, with another gap and another ranking of the magnetic orders. In our tests, r²SCAN's volumes for metals with moments on uranium, plutonium or americium ran from 6% too small to 15% too large. An order of the 5f electrons can distort a crystal far more here than it really does: in our tests it strained a cubic one by 3.5%.", "The ground state's moments on neptunium are the spins alone, without the orbital moments that spin–orbit coupling brings. The real moments on neptunium, and their order, may be quite different, and in many such metals they vanish.", "DFT can miss strong correlation in the 5f bands of neptunium, so the real states at the Fermi level may be quite different.", "r²SCAN can give a metal moments that are too large, or that the real one lacks, and can choose the wrong order."], "structure": {"cell": {"a": 4.203, "b": 4.204, "c": 6.452, "alpha": 86.33, "beta": 86.67, "gamma": 89.74}, "sites": [["Np", "2i", 0.2233, 0.2207, 0.3092], ["Co", "2i", 0.2542, 0.7457, 0.9999], ["Ge", "2i", 0.2638, 0.2655, 0.8008]], "relaxed_in": "r²SCAN", "starting_structure": "a calculated one from the Alexandria database"}, "values": {"mean_charges_e": {"Np": 1.2, "Co": -0.29, "Ge": -0.9}, "mean_basin_volumes_Å3": {"Np": 23.0, "Co": 13.0, "Ge": 20.8}}, "ground_state": {"method": "r²SCAN", "program": "our DFT code", "energy_above_hull_meV_per_atom": 15, "magnetic_order": "ferrimagnetic"}, "notes_on_the_results": {"notes": ["The remaining notes are on the crystal's structure and ground state.", "The crystal's relaxation began in space group Cmcm with 6 atoms in the primitive cell, and didn't keep that symmetry.", "The crystal lies 15 meV per atom above another structure of this formula, one built by analogy in space group Pnma."]}, "run_times": {"this_property": ["Our DFT code, r²SCAN single point with Bader charges (12 atoms, 490 k-points, spin-polarised): 1.9 min on 16 vCPUs (AMD EPYC)."]}}